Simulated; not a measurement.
{"fragment": "AlH2I", "formula": "AlH2I", "face": "RuAl(100)", "about": "Part of a network of reactions for the thermal atomic layer deposition of RuAl on itself. The slab was cut from the crystal at rev-vdW-DF2's lattice (a = 2.993 Å), and is 8.8 Å thick, with its lowest 57% of atoms held and Al outermost. In rev-vdW-DF2 it had the lowest surface energy of 8 endings of 5 low-index faces that aren't polar, each in its smallest cell, at chemical potentials midway between those of the film's equilibria with its two neighbouring solids. In rev-vdW-DF2's tests of this slab with Cl, CO and an adatom, a finer k-mesh than the energies' moved an energy of adsorption by up to 0.02 eV (0.9%), a wider cell (where the site was the same) by 0.02 eV (0.9%), and more held layers by 0.02 eV (1.2%), where the percentages are of those energies' mean size.", "method": "Plane-wave PAW DFT. rev-vdW-DF2 made the structures and vibrations, from starts that learned potentials proposed, and r²SCAN+rVV10, optB88-vdW and RPBE are single points on those structures. optB88-vdW is close kin to rev-vdW-DF2, so their agreement shows little, and RPBE has no dispersion, so it binds large fragments too weakly. A star marks what is adsorbed. Each fragment is alone in its cell on a clean face, where a film that grows is crowded and rough. Energies are electronic, with no zero-point energy unless they say so. The slab is Al48Ru36, with its lowest 48 atoms held, in a cell of 1.07 nm² by 25 Å, with a dipole correction. Its k-mesh is 2×2 shifted for structures and 3×3 for energies, which are extrapolated from a Gaussian smearing of 0.2 eV. Each energy had a search for lower electronic states. rev-vdW-DF2's also tested for a magnet, and the other methods have spin only where it found one. Free molecules and solids were relaxed in rev-vdW-DF2 too, in cells and meshes of their own, and each method has one cutoff for them and the slab. Atoms count as bonded within 1.22 times the sum of their covalent radii plus 0.1 Å, and hollows of different stacking aren't told apart. Wavenumbers are with the slab held still, so by the reduced mass the stretch of a bond to one of its atoms is too low, by up to about half where that atom is much the lighter.", "search": "The learned potential PET-MAD relaxed 40 starts, which were made by docking it at random sites. It then tried 16 changes to the lowest. Another learned potential relaxed 96 more starts. DFT relaxed 4 of the proposed structures.", "known_errors": ["Against 9 binding energies of H, O and small molecules on Ru, Rh and Ir, derived from measurements, the mean absolute error was 0.33 eV (29% of the mean size) in rev-vdW-DF2, 0.49 (43%) in r²SCAN+rVV10, 0.33 (29%) in optB88-vdW and 0.29 (25%) in RPBE. In rev-vdW-DF2, all of them were too strong. RPBE's error is mostly that of NH₃ and two alkanes, which it binds too weakly or not at all. In rev-vdW-DF2, 7 differences between them of over 0.2 eV (0.61 on average) were 25% off, and 100% had the right sign. So rev-vdW-DF2 missed our pass mark (0.2 eV and 25%, with differences under 50% off and 85% right in sign). Trends between faces are barely tested. No measured case had a halogen, a precursor or a large ligand, or was on Mo or a compound.", "In all 26 whole reactions that were checked against tabulated enthalpies (of metal halides, carbonyls and RuO₄), all four methods put the way from the gaseous precursor to the film too far uphill, by a mean 1.6 to 1.9 eV a molecule (47% to 57% of the mean size). Their spread doesn't show this error, and how it's shared among the steps is unknown.", "A random 75 early fragments were searched again, about three times as hard and from another seed. In rev-vdW-DF2 that found a state over 0.1 eV lower (3% of a mean formation energy) in 6 of them, by at most 0.8 eV. The larger ones among them had had about 50 to 65 starts on PET-MAD, where later ones have 112."], "first_starts_that_became_something_else_on_PET-MAD": {"AlHI* + H*": 4}, "adsorption_energy_eV": {"reaction": "AlH2I(g) → AlH2I*", "rev-vdW-DF2": -2.61, "r²SCAN+rVV10": -2.87, "optB88-vdW": -2.59, "RPBE": -2.03, "range": "0.84 eV, 33% of their mean size (0.28 eV without RPBE)", "signs": "agree"}, "formation_energy_eV": {"reaction": "Al(solid) + HI(g) + 0.5 H2(g) → AlH2I*", "rev-vdW-DF2": -2.67, "r²SCAN+rVV10": -2.86, "optB88-vdW": -2.83, "RPBE": -2.15, "range": "0.71 eV, 27% of their mean size (0.19 eV without RPBE)", "signs": "agree"}, "desorption": {"about": "Whole, by detailed balance with an ideal gas, assuming that every collision sticks with no barrier, on 15 sites a nm². It may react sooner. The adsorbate's atoms vibrate harmonically on a rigid slab, with imaginary modes and those under 50 cm⁻¹ raised to that, which understates the entropy of what is loosely bound.", "°C": [200, 300, 400], "rev-vdW-DF2_zero_point_change_on_adsorbing_eV": 0.08, "free_energy_of_adsorption_at_10_Pa_eV": {"rev-vdW-DF2": [-1.21, -0.93, -0.66], "r²SCAN+rVV10": [-1.47, -1.19, -0.92], "optB88-vdW": [-1.19, -0.91, -0.63], "RPBE": [-0.63, -0.36, -0.08]}, "log10_rate_constant_per_s": {"rev-vdW-DF2": [-9.1, -4.4, -1.2], "r²SCAN+rVV10": [-11.9, -6.7, -3.1], "optB88-vdW": [-8.8, -4.2, -1.0], "RPBE": [-3.0, 0.6, 3.1], "range": [8.9, 7.3, 6.2], "range_without_RPBE": [3.1, 2.5, 2.1]}}, "in_rev-vdW-DF2": {"bonded": "Al to 4 Al and 1 Ru; H to 1 Al (×2)", "bonds_to_the_slab_Å": {"Al1–Ru(s)": [2.55], "Al1–Al(s)": [2.56, 2.56, 2.91, 2.92], "H2–Al(s)": [1.82], "H3–Al(s)": [1.81]}, "own_bonds_Å": {"Al1–H2": 1.72, "Al1–H3": 1.72, "Al1–I4": 2.56}, "bader_charge_e": -0.43, "bader_charges_e": {"Al1": 1.97, "H2": -0.84, "H3": -0.84, "I4": -0.72}, "work_function_eV": {"clean": 3.36, "with_it": 3.96}, "d_band_centre_of_the_bonded_atoms_when_clean_eV": -1.24, "largest_move_of_a_slab_atom_Å": 0.33, "wavenumbers_cm-1": "9 33 93 229 262 382 595 677 1035 1169 1367 1369", "poses_and_their_eV_above_it_on_the_structures_mesh": [["Al to 4 Al and 1 Ru; H to 1 Al (×2)", 0.0], ["Al to 4 Al and 1 Ru; H to 1 Al (×2); I to 1 Al", 0.27]], "structure_Å": "Al1 0.00 0.00 1.60; H2 -1.63 -0.48 1.90; H3 -0.20 1.69 1.90; I4 1.56 -0.98 3.37; Ru(s) 0.24 -0.16 -0.93; Al(s) 0.70 -2.35 0.02; Al(s) -0.19 2.08 0.13; Al(s) 2.44 0.25 0.02; Al(s) -2.00 -0.63 0.13"}, "run_times": ["a search for a fragment's poses with the learned potential PET-MAD (88 atoms): 131 s on 16 vCPUs (AMD EPYC).", "relaxations with a learned potential, and not DFT (88 atoms): 10 s on one shared H100.", "rev-vdW-DF2 relaxation of a slab, 5 runs (84 to 88 atoms): 28 to 138 s each on 16 vCPUs (AMD EPYC).", "rev-vdW-DF2 single point on a slab, with a search for lower electronic states, 3 runs (84 to 88 atoms): 19 to 302 s each on 16 vCPUs (AMD EPYC).", "r²SCAN+rVV10 single point on a slab, with a search for lower electronic states, 2 runs (84 to 88 atoms): 89 to 174 s each on 16 vCPUs (AMD EPYC).", "optB88-vdW single point on a slab, with a search for lower electronic states, 2 runs (84 to 88 atoms): 42 to 73 s each on 16 vCPUs (AMD EPYC).", "RPBE single point on a slab, with a search for lower electronic states, 2 runs (84 to 88 atoms): 21 to 50 s each on 16 vCPUs (AMD EPYC).", "rev-vdW-DF2 force constants of an adsorbate by finite differences in the DFT code (88 atoms): 351 s on 16 vCPUs (AMD EPYC)."]}